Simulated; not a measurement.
{"material": "CuAl with Ni on 4 of 10 Cu sites", "family": "alloyed compounds of solder joints and wire bonds", "design": {"compound": "CuAl", "pad_additive": "Ni", "pad_percent": 40, "solder_additive": "none", "solder_percent": 50}, "formula": "Cu3Ni2Al5", "started_from": "a measured structure of the plain compound (El-Boragy et al., Journal of the Less-Common Metals 29, 133, 1972; Crystallography Open Database 9017528)", "space_group_of_that_start": "C2/m", "method": "r²SCAN, at 0 K, with the cell and atoms relaxed and without spin–orbit coupling", "check_against_measurements": {"summary": "For plain compounds the change of volume passed its check against diffraction, where differences between two missed by 1.6 percentage points (root mean square, 106 crystals), or 2.1 for those of Fe and Co (19). So did an additive's effect on it in alloys without Fe or Co, missing by 0.8 in 10 series. The heat was compared with calorimetry on 52 crystals, and on 11 additions, whose effects it missed by 3.7 kJ for each mole of atoms, against a bar of 2.5, and the energy above rivals is unchecked.", "properties": {"change of volume": {"bar": "missed, with an error in an additive's effect of 1.01 percentage points in alloys with Fe or Co, the only ones that missed, against a bar of 1 and 1.7 for predicting no change", "least_change_taken_as_resolved": "2.2 percentage points"}, "heat of reaction": {"bar": "missed, with an error in a change of 11 kJ for each mole of atoms, against a bar of 8 and 27 for predicting no change", "least_change_taken_as_resolved": "11.1 kJ/mol of atoms"}}}, "warnings": "The compound is in the lowest of the ordered structures that were tried, which isn't always the one that is known, and it may form only when hot or under pressure. Most measured compounds of Cu, Ni, Fe and Co give out more heat than is calculated, so a positive heat needn't mean that one doesn't form. The rivals are the elements and a list of binary compounds, calculated in the same way, with no solid solutions or ternary compounds. Phonons aren't tested.", "volume_change_on_forming_from_the_solid_elements_percent": -2.22, "heat_of_formation_kJ_per_mole_of_atoms": -39.31, "energy_above_its_rivals_kJ_per_mole_of_atoms": 2.9, "rivals_lowest_mixture_by_shares_of_the_atoms": {"Cu9Al4": 0.26, "CuAl": 0.24, "Ni2Al3": 0.5}, "largest_move_of_an_atom_on_relaxing_angstrom": 0.15, "largest_strain_of_the_cells_shape_percent": 2.2, "passes_the_test_of_stability": true, "test_of_stability": "On relaxing, no atom moves by over 0.6 Å and the cell's shape strains by at most 12%. The crystal also lies at most 5 kJ for each mole of atoms above its rivals, or, if the compound without additives already lies above its own rivals, at most 5 kJ more than that.", "volume_cubic_angstrom_per_atom": 13.192, "density_g_per_cm3": 5.575, "structure_before_relaxing": {"cell_angstrom": [[5.9068, -2.0097, 0.0], [5.9068, 2.0097, 0.0], [-3.8777, 0.0, 5.5482]], "symbols": ["Cu", "Cu", "Cu", "Ni", "Ni", "Al", "Al", "Al", "Al", "Al"], "fractional_positions": [[0.0, 0.0, 0.0], [0.109, 0.109, 0.446], [0.891, 0.891, 0.554], [0.256, 0.256, 0.272], [0.744, 0.744, 0.728], [0.5, 0.5, 0.5], [0.155, 0.155, 0.853], [0.845, 0.845, 0.147], [0.382, 0.382, 0.777], [0.618, 0.618, 0.223]]}, "structure_after_relaxing": {"cell_angstrom": [[5.9164, -2.0116, 0.1283], [5.9164, 2.0116, 0.1283], [-3.764, 0.0, 5.4605]], "symbols": ["Cu", "Cu", "Cu", "Ni", "Ni", "Al", "Al", "Al", "Al", "Al"], "fractional_positions": [[0.0, 0.0, 0.0], [0.10526, 0.10526, 0.44292], [0.89474, 0.89474, 0.55708], [0.26149, 0.26149, 0.28496], [0.73851, 0.73851, 0.71504], [0.5, 0.5, 0.5], [0.16093, 0.16093, 0.85917], [0.83907, 0.83907, 0.14083], [0.36755, 0.36755, 0.75786], [0.63245, 0.63245, 0.24214]]}, "additives_sites": "One ordered arrangement, the lowest that the learned potential PET-MAD found on relaxing candidates. It also gave the starting volume.", "unused_percentage": "Where the design's additive is \"none\", nothing is added, and the percentage beside it has no effect.", "run_times": ["search of arrangements with the learned potential PET-MAD (20 atoms): 65 s on 16 vCPUs (AMD EPYC).", "r²SCAN relaxation of the cell, 2 runs (10 atoms): 112 to 139 s each on 16 vCPUs (Intel Xeon).", "r²SCAN bands in the DFT code (10 atoms): 11 s on 16 vCPUs (AMD EPYC)."]}